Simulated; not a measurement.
{"material": "amorphous SiO₂/largely crystalline HfO₂ with an oxide layer of 75% Ce and 25% Eu", "family": "dipole layers between amorphous silica and largely crystalline hafnia", "design": {"dopant": "Eu", "codopant": "Ce", "share": 75}, "added_cations_1e14_per_cm2": {"Ce": 5.44, "Eu": 1.81}, "method": "Learned potentials made this structure. NEP89 quenched the two films, and PET-MAD relaxed them, and then, with every mass set to 25 u, melted the middle of the stack at 5000 K, held it at 3200 K for 4.5 ps, cooled it to 1400 K in 9 ps and then to 100 K, and relaxed it. r²SCAN in VASP at 420 eV (PAW, Γ point, dipole correction) then relaxed it for up to 12 steps, towards 0.12 eV/Å. Atoms tagged 0 stayed where the potentials put them, and those tagged 2 moved as one body. A threshold shift is the vacuum step of a blank, which is the same stack with a layer of HfO₂, less this stack's. The learned potential is poor for open 4f shells, so it melted Y in place of Eu, and only the DFT relaxation tells the two apart. There Eu is trivalent, with its 4f electrons held in the core, so their levels are left out of the gap. Our DFT code has no PAW file of Eu, Gd or Yb with 4f in the core, so VASP calculated these cells. The undoped ones are our DFT code's.", "check_against_measurements": "This method missed its check: for six elements, differences between mean shifts were 0.32 V off, where 0.25 was allowed and predicting no change gives 0.44. That supports a large change's direction, and not its size. The other quantities are unchecked. No measured shift was compared for Ce. No measured shift was compared for Eu.", "limits": "There is no silicon channel, gate metal or fixed charge, and the layer was put at the interface by hand. The potentials have no explicit long-range electrostatics. PET-MAD's energies favour large dipoles more than r²SCAN's do, so it probably exaggerates differences between layers. The slab's free faces can set its gap. The melt's height is fixed by an assumed volume for each oxide, which the added thickness mostly repeats.", "note": "This is one small glass. Its step scatters from glass to glass by 0.6 to 1.2 V, depending on the layer, so only the mean of many is a prediction. A state's shares are of its weight inside VASP's PAW spheres, and another division would give other shares.", "zero_of_the_shifts": "The blank only adds HfO₂ to HfO₂, which should shift nothing, yet its vacuum step lies 0.26 ± 0.05 V from that of the stack with no layer, for an unknown cause. So the zero of these shifts is unsure by about that much, and those from the blank were mostly more negative than the measured ones.", "threshold_shift_of_all_cells_V": {"mean": -0.483, "standard_error": 0.062, "cells": 123, "mean_from_the_stack_with_no_layer": -0.203}, "r2SCAN": {"vacuum_step_hafnia_less_silica_eV": -0.525, "slab_gap_eV": 0.482, "highest_filled_state_shares": {"Si": 0.0, "O": 0.9, "Hf": 0.08, "Ce": 0.02, "Eu": 0.0}, "lowest_empty_state_shares": {"Si": 0.0, "O": 0.01, "Hf": 0.0, "Ce": 0.99, "Eu": 0.0}, "threshold_shift_V": -1.307, "largest_force_left_eV_per_angstrom": 0.119, "dopants": {"Ce": {"effective_coordination_number": 5.02, "oxygen_bond_angstrom": 2.226, "share_of_its_oxygens_on_Si": 0.53, "share_of_its_oxygens_on_Hf": 0.53}, "Eu": {"effective_coordination_number": 4.89, "oxygen_bond_angstrom": 2.292, "share_of_its_oxygens_on_Si": 0.91, "share_of_its_oxygens_on_Hf": 0.18}}, "Si_O_Si_bridges": 37, "oxygens_on_one_Si": 22, "O_O_bonds": 0}, "structure_from_the_learned_potentials": {"cell_angstrom": [10.5, 10.5, 30.0], "elements": "Si O O O O Si O Si O O O O O O O O Si O O O O Si Si O Si Si Si Si O O O O O O O O O Si O O O Si Si O O O Si O Si Si Si Si O O Si O O O O O O O Si Si O O Si Si O Si O O Hf O O O Hf O O Hf O Hf Hf Hf O O O Hf Hf Hf O O O O O O O O O O O Hf O Hf Hf O O O Hf Hf O Hf O Hf O O O O O Hf Hf O O O O O Hf O O O O Hf Hf O Hf O O O O O O O Hf Hf Ce O Ce Ce Ce O O O O O O Eu O Ce O O Eu O O Ce O O O", "tags": "11111001100110100000000001110111011111111100100110011011011010110000000121211111112121121212121212212222112111111121222221222111221221112222122211111111111111111111111", "positions_angstrom": [[2.807, 0.057, 11.587], [4.58, 7.125, 11.23], [9.015, 8.009, 18.596], [3.02, 9.209, 12.56], [4.27, 0.03, 10.814], [8.188, 0.898, 7.141], [1.486, 5.811, 5.492], [1.813, 2.852, 15.331], [0.592, 8.163, 11.725], [5.612, 6.841, 7.488], [10.018, 4.666, 8.751], [8.907, 8.514, 13.125], [8.191, 4.369, 14.373], [2.063, 1.444, 8.112], [8.897, 9.13, 10.567], [3.98, 1.221, 6.163], [5.26, 0.381, 6.734], [0.76, 6.857, 7.807], [5.217, 0.581, 8.334], [10.128, 4.132, 6.245], [8.543, 2.496, 7.467], [6.962, 6.324, 8.287], [1.515, 7.2, 6.401], [6.756, 0.891, 6.329], [4.861, 9.972, 9.442], [0.784, 4.033, 12.575], [9.735, 1.521, 11.378], [7.73, 3.101, 15.198], [9.312, 0.175, 6.166], [4.886, 5.735, 15.571], [5.091, 4.618, 11.776], [0.052, 5.48, 12.672], [3.102, 7.544, 6.615], [8.122, 1.65, 11.564], [2.994, 6.034, 13.788], [1.134, 1.375, 15.29], [6.291, 9.374, 10.07], [5.679, 4.749, 16.573], [1.799, 10.488, 10.287], [10.248, 1.433, 9.805], [6.439, 5.703, 9.706], [3.39, 6.332, 15.311], [1.259, 4.335, 6.205], [4.125, 8.691, 8.749], [2.172, 4.252, 11.788], [7.865, 5.227, 7.421], [2.407, 1.551, 6.481], [5.656, 2.102, 12.704], [9.8, 9.09, 11.911], [0.943, 5.465, 8.628], [9.067, 4.085, 7.5], [7.79, 9.149, 9.43], [1.09, 3.533, 16.639], [0.387, 9.993, 8.031], [7.048, 1.395, 12.787], [7.746, 1.704, 14.286], [1.448, 0.438, 5.786], [10.354, 2.85, 12.02], [1.51, 4.762, 18.868], [7.754, 7.709, 8.72], [6.865, 10.264, 12.907], [8.077, 10.421, 8.486], [5.768, 5.917, 11.208], [1.241, 5.069, 17.328], [0.643, 8.482, 5.848], [5.111, 9.277, 6.409], [0.287, 9.986, 6.408], [4.492, 8.036, 7.293], [2.027, 2.975, 5.748], [0.948, 0.635, 9.032], [1.867, 4.512, 7.708], [0.798, 8.357, 14.928], [8.473, 9.79, 22.97], [8.818, 6.348, 20.736], [4.592, 9.783, 24.456], [8.577, 2.568, 20.883], [10.182, 1.118, 20.458], [3.424, 2.789, 15.36], [3.675, 1.052, 18.55], [4.959, 8.925, 16.6], [4.314, 0.149, 15.975], [2.142, 9.844, 18.948], [0.638, 1.029, 24.067], [0.026, 8.111, 16.857], [7.358, 1.041, 22.687], [3.42, 2.726, 20.854], [6.152, 3.377, 15.723], [5.89, 1.036, 24.08], [7.886, 6.145, 18.88], [3.23, 6.274, 22.976], [3.462, 9.787, 20.748], [1.783, 9.776, 24.494], [6.556, 7.677, 19.432], [4.592, 6.278, 24.458], [6.922, 5.561, 17.156], [1.785, 6.274, 24.494], [0.815, 9.826, 20.557], [7.038, 6.29, 24.508], [1.787, 2.775, 24.494], [4.008, 8.65, 18.422], [4.642, 4.534, 22.492], [0.64, 8.027, 24.071], [4.638, 1.031, 22.495], [0.639, 4.526, 24.07], [7.646, 9.589, 19.07], [6.808, 9.436, 17.154], [4.595, 2.786, 24.449], [8.589, 2.719, 16.52], [7.533, 2.913, 19.239], [10.326, 7.966, 20.402], [4.674, 4.012, 17.658], [4.662, 1.088, 20.369], [6.313, 1.745, 17.977], [0.045, 4.645, 20.386], [9.885, 1.041, 22.483], [6.007, 10.054, 20.15], [9.89, 8.035, 22.487], [4.642, 8.026, 22.498], [9.842, 9.79, 24.441], [5.889, 4.536, 24.082], [8.476, 6.29, 22.976], [1.069, 8.133, 18.687], [7.36, 8.038, 22.69], [7.038, 2.787, 24.502], [7.035, 9.787, 24.499], [0.649, 2.8, 20.718], [4.652, 1.937, 17.021], [6.563, 4.81, 19.655], [2.112, 1.026, 22.679], [9.844, 6.284, 24.449], [5.932, 2.58, 20.427], [8.474, 2.79, 22.971], [3.228, 9.777, 22.977], [8.738, 9.665, 20.802], [4.81, 8.203, 20.273], [0.015, 6.074, 17.02], [9.887, 4.538, 22.486], [2.116, 8.025, 22.686], [7.36, 4.543, 22.692], [2.112, 4.526, 22.681], [9.057, 4.386, 18.934], [9.846, 2.786, 24.443], [5.891, 8.034, 24.085], [3.228, 2.778, 22.972], [2.126, 6.669, 11.845], [8.755, 7.599, 15.573], [10.216, 1.413, 17.09], [2.136, 9.834, 14.816], [5.518, 8.632, 12.526], [3.494, 7.947, 15.536], [3.9, 6.429, 20.676], [0.889, 6.39, 20.87], [5.974, 8.509, 14.733], [2.692, 1.302, 12.571], [1.621, 5.968, 9.97], [8.728, 6.295, 13.656], [8.738, 0.997, 18.871], [7.956, 9.426, 15.052], [1.622, 9.751, 16.909], [9.478, 9.954, 16.555], [3.881, 3.266, 12.914], [0.933, 1.038, 18.738], [10.198, 0.172, 12.202], [4.461, 4.429, 20.099], [2.48, 5.702, 16.476], [6.856, 6.68, 12.22], [1.335, 3.648, 14.051]]}, "structure_after_r2SCAN": {"cell_angstrom": [10.5, 10.5, 30.0], "elements": "Si O O O O Si O Si O O O O O O O O Si O O O O Si Si O Si Si Si Si O O O O O O O O O Si O O O Si Si O O O Si O Si Si Si Si O O Si O O O O O O O Si Si O O Si Si O Si O O Hf O O O Hf O O Hf O Hf Hf Hf O O O Hf Hf Hf O O O O O O O O O O O Hf O Hf Hf O O O Hf Hf O Hf O Hf O O O O O Hf Hf O O O O O Hf O O O O Hf Hf O Hf O O O O O O O Hf Hf Ce O Ce Ce Ce O O O O O O Eu O Ce O O Eu O O Ce O O O", "tags": "11111001100110100000000001110111011111111100100110011011011010110000000121211111112121121212121212212222112111111121222221222111221221112222122211111111111111111111111", "positions_angstrom": [[2.79, -0.008, 11.566], [4.549, 7.012, 11.196], [8.983, 7.863, 18.45], [3.019, 9.1, 12.482], [4.258, 0.004, 10.814], [8.188, 0.898, 7.141], [1.486, 5.811, 5.492], [1.742, 2.702, 15.225], [0.582, 8.15, 11.704], [5.612, 6.841, 7.488], [10.018, 4.666, 8.751], [8.904, 8.48, 13.109], [8.185, 4.195, 14.255], [2.063, 1.444, 8.112], [8.89, 9.119, 10.557], [3.98, 1.221, 6.163], [5.26, 0.381, 6.734], [0.76, 6.857, 7.807], [5.217, 0.581, 8.334], [10.128, 4.132, 6.245], [8.543, 2.496, 7.467], [6.962, 6.324, 8.287], [1.515, 7.2, 6.401], [6.756, 0.891, 6.329], [4.861, 9.972, 9.442], [0.799, 3.963, 12.482], [9.703, 1.481, 11.352], [7.68, 2.958, 15.101], [9.312, 0.175, 6.166], [4.884, 5.601, 15.497], [5.187, 4.526, 11.767], [0.102, 5.428, 12.608], [3.102, 7.544, 6.615], [8.083, 1.558, 11.491], [3.045, 5.813, 13.692], [1.026, 1.25, 15.157], [6.283, 9.357, 10.062], [5.66, 4.563, 16.46], [1.792, 10.454, 10.269], [10.246, 1.424, 9.794], [6.445, 5.669, 9.683], [3.384, 6.172, 15.219], [1.259, 4.335, 6.205], [4.125, 8.691, 8.749], [2.161, 4.142, 11.652], [7.865, 5.227, 7.421], [2.407, 1.551, 6.481], [5.616, 1.954, 12.633], [9.787, 9.066, 11.896], [0.943, 5.465, 8.628], [9.067, 4.085, 7.5], [7.786, 9.149, 9.422], [0.995, 3.392, 16.511], [0.387, 9.993, 8.031], [7.018, 1.275, 12.71], [7.734, 1.553, 14.205], [1.448, 0.438, 5.786], [10.285, 2.819, 12.001], [1.469, 4.599, 18.736], [7.754, 7.709, 8.72], [6.852, 10.144, 12.83], [8.077, 10.421, 8.486], [5.776, 5.85, 11.175], [1.202, 4.918, 17.204], [0.643, 8.482, 5.848], [5.111, 9.277, 6.409], [0.287, 9.986, 6.408], [4.492, 8.036, 7.293], [2.027, 2.975, 5.748], [0.948, 0.635, 9.032], [1.867, 4.512, 7.708], [0.82, 8.116, 14.829], [8.428, 9.632, 22.801], [8.774, 6.196, 20.577], [4.547, 9.625, 24.287], [8.532, 2.412, 20.713], [10.137, 0.949, 20.314], [3.345, 2.606, 15.332], [3.628, 0.886, 18.424], [4.92, 8.761, 16.497], [4.307, -0.022, 15.849], [2.105, 9.687, 18.836], [0.593, 0.87, 23.898], [-0.01, 7.954, 16.739], [7.312, 0.883, 22.518], [3.391, 2.547, 20.701], [6.082, 3.218, 15.544], [5.844, 0.878, 23.911], [7.858, 5.985, 18.747], [3.185, 6.116, 22.807], [3.426, 9.625, 20.589], [1.738, 9.618, 24.325], [6.515, 7.516, 19.264], [4.547, 6.12, 24.289], [6.936, 5.34, 17.018], [1.739, 6.115, 24.326], [0.78, 9.66, 20.421], [6.992, 6.132, 24.339], [1.742, 2.617, 24.325], [3.98, 8.495, 18.28], [4.597, 4.375, 22.324], [0.595, 7.868, 23.902], [4.593, 0.873, 22.326], [0.594, 4.368, 23.901], [7.602, 9.42, 18.957], [6.766, 9.288, 17.028], [4.55, 2.627, 24.28], [8.481, 2.606, 16.464], [7.496, 2.763, 19.082], [10.287, 7.804, 20.262], [4.662, 3.832, 17.542], [4.63, 0.928, 20.238], [6.267, 1.575, 17.83], [-0.002, 4.477, 20.249], [9.84, 0.882, 22.314], [5.963, 9.888, 20.004], [9.844, 7.877, 22.318], [4.597, 7.868, 22.329], [9.797, 9.632, 24.272], [5.844, 4.378, 23.913], [8.43, 6.131, 22.807], [1.033, 7.994, 18.537], [7.315, 7.88, 22.521], [6.993, 2.629, 24.333], [6.99, 9.629, 24.33], [0.6, 2.625, 20.534], [4.598, 1.755, 16.912], [6.545, 4.653, 19.497], [2.066, 0.868, 22.51], [9.798, 6.126, 24.28], [5.888, 2.425, 20.247], [8.428, 2.632, 22.802], [3.183, 9.619, 22.808], [8.696, 9.509, 20.644], [4.785, 8.052, 20.135], [-0.008, 5.932, 16.869], [9.842, 4.38, 22.318], [2.07, 7.867, 22.517], [7.315, 4.385, 22.523], [2.066, 4.368, 22.512], [9.034, 4.231, 18.792], [9.8, 2.628, 24.274], [5.846, 7.875, 23.916], [3.183, 2.62, 22.803], [2.114, 6.64, 11.835], [8.726, 7.482, 15.528], [10.143, 1.323, 16.993], [2.079, 9.71, 14.728], [5.467, 8.548, 12.483], [3.483, 7.789, 15.404], [3.886, 6.282, 20.501], [0.838, 6.232, 20.698], [5.944, 8.365, 14.614], [2.644, 1.181, 12.609], [1.638, 5.965, 9.956], [8.733, 6.188, 13.631], [8.696, 0.829, 18.72], [7.918, 9.345, 14.992], [1.644, 9.601, 16.772], [9.508, 9.827, 16.385], [3.871, 3.232, 12.927], [0.887, 0.85, 18.592], [10.184, 0.145, 12.19], [4.428, 4.269, 19.958], [2.464, 5.524, 16.36], [6.833, 6.67, 12.173], [1.376, 3.566, 13.949]]}, "run_times": ["melt and quench of 2 cells with the learned potential PET-MAD, 64 runs (167 atoms): 2,068 to 5,262 s each on 4 vCPUs (AMD EPYC, Intel Xeon).", "r²SCAN relaxation in VASP, 128 runs (167 atoms): 1,281 to 13,931 s each on 16 vCPUs (AMD EPYC, Intel Xeon).", "HSE06 single point in VASP, 4 runs (167 atoms): 1,666 to 3,541 s each on 16 vCPUs (AMD EPYC, Intel Xeon)."]}